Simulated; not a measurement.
{"formula": "Ni2GaSbO6", "space_group": "R3", "property": "surface energy and band edges", "of": {"face": "(1 0 -1 7)", "terminations": ["O, with NiO (out of NiGaO) at 0.45 Å and NiO at 1.23 Å beneath it as cut", "O, with Ga (out of NiGaO) at 0.44 Å, O at 0.58 Å and SbO at 1.27 Å beneath it as cut"]}, "method": {"name": "r²SCAN+U (U = 2.4 eV on Ni) on a slab", "program": "dft"}, "notes": ["The cut isn't flat, but goes round some atoms.", "The cut breaks 12.1 Ni–O (2.03 to 2.12 Å), 10.4 Ga–O (1.93 to 2.10 Å) and 1.7 Sb–O (2.04 Å) bonds per nm², for the two new faces together.", "The slab's two sides differ, so its energy and stress are their means, and any pair of numbers is in the order of the terminations.", "With a U, the d or f electrons at a face may have several states, and no other was sought.", "The slab is bare and stoichiometric. A learned potential (PET-OMat) chose its cut.", "The values leave out spin–orbit coupling.", "The remaining notes are on the crystal's structure and ground state.", "In our tests on oxides of divalent Mn or Ni, the gap in r²SCAN with a U was mostly too narrow, by up to 1.8 eV.", "r²SCAN+U can choose the wrong magnetic order, or give one to a crystal that really has none."], "caution": "Some of these results are doubtful; see the notes after them.", "structure": {"cell": {"a": 5.109, "c": 13.673}, "sites": [["Ni", "3a", 0, 0, 0], ["Ni", "3a", 0, 0, 0.4968], ["Ga", "3a", 0, 0, 0.2068], ["Sb", "3a", 0, 0, 0.7008], ["O", "9b", 0.0399, 0.6829, 0.2695], ["O", "9b", 0.0403, 0.3559, 0.7695]], "relaxed_in": "r²SCAN+U (U = 2.4 eV on Ni)", "starting_structure": "a calculated one from the Alexandria database", "slab": {"atoms": 90, "thickness_A": 16.1, "surface_cell": {"a": 5.11, "b": 11.57, "gamma": 102.8}}}, "values": {"mean_surface_energy_J_per_m2": null, "ionisation_energy_eV": null, "electron_affinity_eV": null}, "ground_state": {"method": "r²SCAN+U", "program": "dft", "energy_above_hull_meV_per_atom": 34, "magnetic_order": "ferrimagnetic"}, "notes_on_the_results": {"notes": ["As cut, the slab has an electric field inside, from a polar cut or from charge that passes between its sides, and it wasn't relaxed. Another termination of this face needn't have one. Such a field tilts a slab's levels, and makes its energy depend on its thickness. So its figures are unreliable, and none is given as a value.", "The remaining notes are on the crystal's structure and ground state.", "Its opposed Ni moments are equal, as in an antiferromagnet, and it counts as ferrimagnetic only because no symmetry relates their sites."], "on_the_method": {"known_error": "None applies, since it gives no value."}}, "run_times": {"this_property": ["The learned potential PET-OMat, first guess at the structure, which DFT may not use (10 atoms): 12 s on 4 vCPUs (Intel Xeon).", "The learned potential PET-OMat, screening and relaxations of candidate slabs, 6 runs (at most 96 atoms): from 50 s (1 face) to 3.0 min (14 faces) on 16 vCPUs, summing to 9.5 min.", "r²SCAN+U single point, 22 runs (spin-polarised): from 14 s (10 atoms, 336 k-points) to 12 min (90 atoms, 55 k-points, cell with vacuum) on 16 vCPUs, summing to 71 min.", "r²SCAN+U single point, 6 runs (10 atoms, spin-polarised): from 20 s (108 k-points) to 40 s (132 k-points) on 4 vCPUs (Intel Xeon), summing to 3.0 min.", "r²SCAN+U relaxation in a fixed cell, 2 runs (spin-polarised, cell with vacuum, 5 steps): 1.8 min (60 atoms, 15 k-points) and 1.9 min (40 atoms, 9 k-points) on 16 vCPUs.", "r²SCAN+U single point with band energies (60 atoms, 24 k-points, bands at 29 k-points, spin-polarised, cell with vacuum): 3.2 min on 16 vCPUs (AMD EPYC).", "r²SCAN+U single point with band energies (10 atoms, 4×4×4 k-mesh, bands at 1 k-point, spin-polarised): 12 s on 4 vCPUs (Intel Xeon).", "HSE06 single point with band energies (10 atoms, 4×4×4 k-mesh, bands at 1 k-point, spin-polarised): 34 s on 16 vCPUs (AMD EPYC).", "HSE06 single point (40 atoms, 9 k-points, spin-polarised, cell with vacuum): 3.9 min on 16 vCPUs (AMD EPYC).", "Together these used 25 vCPU-hours.", "These runs were for 7 cuts of its faces together."]}}